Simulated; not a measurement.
{"formula": "Ag2AuAl", "space_group": "C2/m", "property": "plasma frequency and Fermi velocity", "method": {"name": "r²SCAN", "program": "The DFT code and BoltzTraP2 26.3.1", "known_error": "In our tests on 28 metals, its plasma frequencies missed the measured ones by 13% in the median and were mostly too high, most of all in the magnets Fe and FeSn, at 1.7 and 2.6 times the measured."}, "notes": ["BoltzTraP2 interpolated the bands from 896 irreducible k-points. The sums over the Fermi surface are at 300 K, without spin–orbit coupling. The plasma frequency is Drude's, unscreened. All electrons are taken to have one mean free path λ, which isn't calculated. Correlations that make electrons heavier are left out."], "caution": "The crystal's structure or ground state is in some doubt; see the notes after the results.", "structure": {"cell": {"a": 9.844, "b": 3.105, "c": 4.588, "beta": 108.6}, "sites": [["Ag", "4i", 0.2362, 0, 0.7385], ["Au", "2a", 0, 0, 0], ["Al", "2d", 0, 0.5, 0.5]], "relaxed_in": "r²SCAN", "starting_structure": "a calculated one from the Alexandria database"}, "values": {"plasma_frequency_eV": 7.83, "rms_fermi_velocity_1e5_m_per_s": 12.8, "resistivity_times_mean_free_path_1e-16_ohm_m2": 10.5, "lowest_plasma_frequency_eV": 7.16, "highest_plasma_frequency_eV": 8.21, "resistivity_times_mean_free_path_along_best_axis_1e-16_ohm_m2": 9.8, "resistivity_times_mean_free_path_along_worst_axis_1e-16_ohm_m2": 12.2}, "ground_state": {"method": "r²SCAN", "program": "dft", "energy_above_hull_meV_per_atom": 74, "magnetic_order": "none"}, "notes_on_the_results": {"notes": ["The plasma frequency is 8.21 eV at 5° from the normal to the ab plane, 8.08 along b and 7.16 at 5° from a, with a root mean square of 7.83. On their own k-mesh, these sums have 0.24 states per eV and atom at the Fermi level.", "The resistivity times λ is 9.80 × 10⁻¹⁶ Ω m² along b, 9.93 normal to the ab plane and 12.2 along a, with a harmonic mean of 10.5.", "The remaining notes are on the crystal's structure and ground state.", "Started from a learned potential's guess instead, DFT relaxes the crystal into another form, with space group Immm and 16.59 Å³ per atom, which is 6 meV per atom lower, and which the energy above the hull doesn't count."]}, "run_times": {"this_property": ["r²SCAN single point with band energies, 2 runs (4 atoms, 720 k-points): 22 s (bands at 304 k-points) and 24 s (bands at 320 k-points) on 4 vCPUs (Intel Xeon).", "r²SCAN single point with band energies (4 atoms, 720 k-points, bands at 896 k-points): 17 s on 16 vCPUs (Intel Xeon).", "BoltzTraP2, band interpolation and Boltzmann transport, 2 runs (4 atoms, 3 bands): 8 s (304 irreducible k-points) and 10 s (896 irreducible k-points) on 4 vCPUs (AMD EPYC).", "Together these used 8.8 vCPU-minutes."]}}